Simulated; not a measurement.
{"formula": "BaLa3(BO3)4", "space_group": "R32", "property": "phonon spectrum", "method": {"name": "harmonic phonons by finite displacements in r²SCAN", "program": "Our DFT code for the forces and phonopy 4.13 for the interpolation, with our own scripts for the force constants and sums", "known_error": "In our tests of r²SCAN, 11 of 136 crystals with a measured structure had an imaginary mode, and in 7 crystals whose lowest mode was at 20i to 73i cm⁻¹, VASP's lay within 9 cm⁻¹ of it."}, "notes": ["The force constants are from frozen waves at 4 distinct wavevectors, on a superlattice that is at least 13 Å across.", "The electrons are smeared by 0.15 eV, which weakens any anomaly that comes from the Fermi surface.", "The zone's boundary is listed only where a wave doubles the cell.", "The k-points can move a metal's low modes far: in our tests a denser mesh raised one by half in one metal, and made a large imaginary one real in another.", "The spectrum is that of this magnetic state, and weak moments that the real metal lacks could hide an instability.", "The dispersion's lines are in the reciprocal axes of the conventional cell, and run from Γ up to the wave that doubles the primitive cell. A point with * is interpolated, which is least sure for the lowest branches, and can make a real mode imaginary.", "A negative frequency is an imaginary one.", "Wavevectors q are in the reciprocal axes of the conventional cell. After ≡ comes the shortest equivalent one.", "The remaining notes are on the crystal's structure and ground state.", "Without a U, r²SCAN can turn an insulating oxide or halide with moments into a metal.", "r²SCAN can give a metal moments that are too large, or that the real one lacks, and can choose the wrong order."], "caution": "Some of these results are doubtful; see the notes after them.", "structure": {"cell": {"a": 10.576, "c": 9.335}, "sites": [["Ba", "3a", 0, 0, 0], ["La", "9d", 0.5307, 0, 0], ["B", "3b", 0, 0, 0.5], ["B", "9e", 0.4672, 0, 0.5], ["O", "9e", 0.5976, 0, 0.5], ["O", "9e", 0.8695, 0, 0.5], ["O", "18f", 0.0058, 0.2039, 0.8199]], "relaxed_in": "r²SCAN", "starting_structure": "a calculated one from the Alexandria database"}, "values": {"has_imaginary_modes": true, "most_imaginary_frequency_cm-1": -53, "most_imaginary_at": "Γ", "highest_frequency_cm-1": 1276, "optical_frequencies_at_gamma_cm-1": [-53, -42, -42, 69, 69, 73, 86, 89, 89, 96, 118, 125, 125, 128, 138, 138, 150, 150, 172, 198, 198, 212, 235, 248, 248, 257, 258, 258, 267, 267, 306, 307, 307, 504, 504, 521, 528, 548, 548, 579, 579, 717, 726, 726, 737, 874, 874, 877, 947, 1200, 1200, 1206, 1213, 1213, 1232, 1238, 1238], "frequencies_at_zone_boundary_cm-1": {"q = (0, 1/2, 1) ≡ (1/2, 1/2, 0)": [-52, -20, 47, 54, 58, 66, 69, 84, 86, 90, 94, 98, 100, 100, 111, 128, 144, 152, 153, 160, 160, 177, 182, 182, 217, 227, 241, 249, 261, 270, 274, 281, 283, 309, 338, 365, 506, 509, 515, 531, 536, 542, 564, 571, 719, 726, 728, 736, 857, 871, 878, 889, 1195, 1199, 1212, 1218, 1233, 1233, 1251, 1263], "q = (1/2, 0, 1/2)": [-39, -16, 37, 46, 47, 49, 66, 76, 79, 83, 88, 102, 104, 109, 118, 126, 134, 140, 148, 150, 156, 172, 183, 193, 218, 232, 243, 254, 256, 258, 266, 277, 278, 288, 320, 345, 504, 508, 522, 527, 542, 549, 568, 579, 720, 721, 729, 736, 851, 872, 901, 913, 1199, 1201, 1208, 1215, 1223, 1233, 1239, 1251], "q = (0, 0, 3/2) ≡ (0, 1, 1/2)": [12, 34, 34, 64, 64, 66, 74, 74, 81, 81, 83, 96, 100, 100, 128, 140, 140, 144, 158, 158, 172, 177, 177, 199, 213, 213, 248, 265, 265, 273, 274, 281, 281, 357, 357, 380, 507, 507, 512, 527, 533, 533, 562, 562, 722, 722, 731, 742, 848, 848, 854, 887, 1197, 1197, 1200, 1228, 1228, 1261, 1271, 1271]}, "dispersion_cm-1": {"(ζ, 0, 0)": {"ζ = 0": [-53, -42, -42, 0, 0, 0, 69, 69, 73, 86, 89, 89, 96, 118, 125, 125, 128, 138, 138, 150, 150, 172, 198, 198, 212, 235, 248, 248, 257, 258, 258, 267, 267, 306, 307, 307, 504, 504, 521, 528, 548, 548, 579, 579, 717, 727, 727, 737, 874, 874, 877, 947, 1199, 1199, 1206, 1213, 1213, 1232, 1238, 1238], "ζ = 3/4*": [-46, 9, 25, 47, 59, 62, 65, 74, 83, 86, 93, 96, 106, 117, 120, 126, 135, 146, 149, 161, 168, 175, 180, 188, 218, 229, 235, 249, 263, 264, 276, 283, 284, 302, 344, 366, 504, 508, 516, 528, 539, 542, 565, 571, 719, 726, 728, 736, 852, 867, 877, 901, 1196, 1197, 1203, 1225, 1226, 1237, 1251, 1267], "ζ = 3/2": [-52, -20, 47, 54, 58, 66, 69, 84, 86, 90, 94, 98, 100, 100, 111, 128, 144, 152, 153, 160, 160, 177, 182, 182, 217, 227, 241, 249, 261, 270, 274, 281, 283, 309, 338, 365, 506, 509, 515, 531, 536, 542, 564, 571, 719, 726, 728, 736, 857, 871, 878, 889, 1195, 1199, 1212, 1218, 1233, 1233, 1251, 1263]}, "(ζ, ζ, 0)": {"ζ = 0": [-53, -42, -42, 0, 0, 0, 69, 69, 73, 86, 89, 89, 96, 118, 125, 125, 128, 138, 138, 150, 150, 172, 198, 198, 212, 235, 248, 248, 257, 258, 258, 267, 267, 306, 307, 307, 504, 504, 521, 528, 548, 548, 579, 579, 717, 727, 727, 737, 874, 874, 877, 947, 1199, 1199, 1206, 1213, 1213, 1232, 1238, 1238], "ζ = 1/3*": [-47, -17, 36, 45, 51, 64, 69, 78, 80, 91, 96, 101, 101, 107, 113, 126, 138, 149, 151, 155, 158, 173, 185, 186, 217, 230, 241, 246, 258, 269, 270, 282, 282, 299, 328, 351, 506, 508, 519, 528, 540, 545, 567, 573, 719, 726, 728, 736, 854, 877, 881, 902, 1197, 1199, 1213, 1215, 1229, 1232, 1247, 1256], "ζ = 1/2": [-52, -20, 47, 54, 58, 66, 69, 84, 86, 90, 94, 98, 100, 100, 111, 128, 144, 152, 153, 160, 160, 177, 182, 182, 217, 227, 241, 249, 261, 270, 274, 281, 283, 309, 338, 365, 506, 509, 515, 531, 536, 542, 564, 571, 719, 726, 728, 736, 857, 871, 878, 889, 1195, 1199, 1212, 1218, 1233, 1233, 1251, 1263]}, "(0, 0, ζ)": {"ζ = 0": [-53, -42, -42, 0, 0, 0, 69, 69, 73, 86, 89, 89, 96, 118, 125, 125, 128, 138, 138, 150, 150, 172, 198, 198, 212, 235, 248, 248, 257, 258, 258, 267, 267, 306, 307, 307, 504, 504, 521, 528, 548, 548, 579, 579, 717, 727, 727, 737, 874, 874, 877, 947, 1199, 1199, 1206, 1213, 1213, 1232, 1238, 1238], "ζ = 3/4*": [-39, 29, 36, 36, 51, 51, 63, 70, 70, 72, 97, 100, 108, 109, 129, 133, 133, 137, 143, 160, 160, 170, 185, 193, 223, 224, 238, 253, 255, 258, 277, 277, 282, 287, 332, 366, 503, 509, 519, 524, 543, 544, 569, 573, 720, 723, 728, 735, 862, 869, 873, 922, 1196, 1197, 1202, 1219, 1223, 1232, 1244, 1263], "ζ = 3/2": [12, 34, 34, 64, 64, 66, 74, 74, 81, 81, 83, 96, 100, 100, 128, 140, 140, 144, 158, 158, 172, 177, 177, 199, 213, 213, 248, 265, 265, 273, 274, 281, 281, 357, 357, 380, 507, 507, 512, 527, 533, 533, 562, 562, 722, 722, 731, 742, 848, 848, 854, 887, 1197, 1197, 1200, 1228, 1228, 1261, 1271, 1271]}}, "density_of_states": {"bin_width_cm-1": 100, "percent_of_modes": [18, 20, 16, 4, 0, 13, 0, 7, 6, 1, 0, 3, 10], "percent_imaginary": 2.6}, "mean_frequency_cm-1": null, "zero_point_energy_meV_per_atom": null, "vibrational_entropy_J_per_K_mol_atoms": null, "isochoric_heat_capacity_J_per_K_mol_atoms": null}, "ground_state": {"method": "r²SCAN", "program": "our DFT code", "energy_above_hull_meV_per_atom": 106, "magnetic_order": "ferromagnetic", "kind_of_order_is_decided_in_this_method": false}, "notes_on_the_results": {"notes": ["The imaginary modes weren't calculated again with more k-points, although too few can make one where the bands are steep.", "There are imaginary modes at 3 of the 4 wavevectors that were calculated. The lowest calculated mode is 53i cm⁻¹ at Γ. It has 47% of its kinetic energy on La, 37% on O and 15% on Ba. O moves furthest. So in r²SCAN the crystal would distort at 0 K, but that functional can invent such a mode in a magnetic metal. In our test it gave a stable ferromagnet (hcp Co) a mode of about 250i cm⁻¹ in two codes, where PBEsol has a real one at 266 cm⁻¹.", "The sums over the modes don't count as values, since they need every mode to be real. With every imaginary mode, which is 2.6% of all, taken as a real one of the same size, the sums over the zone give a mean frequency of 438 cm⁻¹, a zero-point energy of 81.4 meV per atom, and at 298 K an entropy of 23.9 and a heat capacity of 17.4 J/(K·mol of atoms). The lowest gap in the spectrum runs from 199 to 212 cm⁻¹.", "It's calculated as a metal, without LO–TO splitting, so if the real crystal has a gap, the top of each band of modes may be too low.", "The forces are those of its calculated ferromagnetic order at 0 K.", "The remaining notes are on the crystal's structure and ground state.", "The magnetic order is undecided, since a rougher run with opposed spins, which are slight within the atomic spheres, ended near or below parallel spins and wasn't followed up.", "The ground state's Fermi level lies about 0.2 eV below a gap of about 4.7 eV, with 1 hole between them for every 20 atoms. A functional without exact exchange, or a high symmetry, can spread out a carrier that the real crystal traps."]}, "run_times": {"this_property": ["Our DFT code, r²SCAN single point, 102 runs (spin-polarised): from 23 s (20 atoms, 144 k-points) to 2.8 min (40 atoms, 72 k-points) on 16 vCPUs, summing to 2.2 h.", "phonopy, phonon spectrum and thermal properties from given force constants (20 atoms): 2 s on 4 vCPUs (Intel Xeon).", "phonopy, phonon density of states from given force constants (20 atoms): 1 s on 4 vCPUs (Intel Xeon).", "phonopy, phonon dispersion from given force constants (20 atoms): 1 s on 4 vCPUs (Intel Xeon).", "Together these used 35 vCPU-hours."]}}